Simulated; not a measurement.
{"formula": "Cr6CN2", "space_group": "P-31m", "property": "electric field gradients and quadrupole couplings", "method": {"name": "r²SCAN", "program": "dft", "known_error": "In our tests on 74 crystals, none a known magnet or with a U, 83 quadrupole couplings lay typically 10% from the measured ones, but small ones can be far off, and in four salts with nearly degenerate d orbitals Fe's Mössbauer splittings were mostly 1.6 to 3 times too large."}, "notes": ["The gradients are for atoms at rest. Vzz is the tensor's principal value of largest size. A coupling is the size of eQVzz/h, for the isotope's tabulated quadrupole moment Q (Stone, IAEA, INDC(NDS)-0833, 2021).", "The remaining notes are on the crystal's structure and ground state.", "r²SCAN can give a metal moments that are too large, or that the real one lacks, and can choose the wrong order.", "r²SCAN puts the magnetic metals Cr, Fe and Co too low in energy beside many of their compounds, so this crystal's energy above the hull may be too high."], "caution": "Some of these results are doubtful; see the notes after them.", "structure": {"cell": {"a": 4.874, "c": 4.533}, "sites": [["Cr", "6k", 0.338, 0, 0.2461], ["C", "1a", 0, 0, 0], ["N", "2d", "1/3", "2/3", 0.5]], "relaxed_in": "r²SCAN", "starting_structure": "a calculated one, made by putting other elements into a structure from the Materials Project or the Crystallography Open Database and relaxing it with the learned potential PET-OMat"}, "values": {"sites": {"Cr": {"Vzz_1e21_V_per_m2": -3.87, "asymmetry": 0.02, "isotope": "53Cr", "quadrupole_coupling_size_MHz": 14.0, "highest_NQR_line_MHz": 7.01}, "C": {"Vzz_1e21_V_per_m2": 0.21, "asymmetry": 0.66}, "N": {"Vzz_1e21_V_per_m2": -0.88, "asymmetry": 0.68, "Vzz_axis": "towards a neighbouring Cr", "isotope": "14N", "quadrupole_coupling_size_MHz": 0.437, "highest_NQR_line_MHz": 0.402}}}, "ground_state": {"method": "r²SCAN", "program": "dft", "energy_above_hull_meV_per_atom": 93, "magnetic_order": "antiferromagnetic"}, "notes_on_the_results": {"notes": ["By Löwdin's projections, N's p orbital along the axis of Vzz holds 1.44 electrons, and the two across it 1.40 each on average. These counts move charge from anions to cations, so they compare only between sites with like neighbours, and to about 0.03 electron. In our tests an imbalance of under 0.2 electron followed the gradient poorly.", "At Cr and C, a coarser mesh of k-points may change the gradient by up to a quarter, or by 0.04 × 10²¹ V/m² where it is small.", "The gradients are those of the magnetic state, whose order, uneven filling of the orbitals or slight distortion can give a site a gradient or an asymmetry that the structure's symmetry forbids. Where it makes a site's atoms differ, the largest is given. Vzz runs from −3.87 to −3.25 at Cr. An NQR line leaves out the hyperfine field of that order, which would split it.", "The remaining notes are on the crystal's structure and ground state.", "A non-collinear magnetic order, of which none was calculated, is likely to be lower.", "In its magnetic order, a distortion strains the crystal by up to 1.0% and shifts atoms by up to 0.10 Å, which is averaged out in the structure that is given."]}, "run_times": {"this_property": ["r²SCAN single point with electric field gradients, 2 runs (18 atoms, spin-polarised): 41 s (448 k-points) and 66 s (980 k-points) on 16 vCPUs (AMD EPYC).", "r²SCAN single point (18 atoms, 448 k-points, spin-polarised): 51 s on 16 vCPUs (AMD EPYC).", "Together these used 42 vCPU-minutes."]}}